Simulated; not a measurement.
{"material": "amorphous Ta₄₆Ti₃₁Pb₂₃ oxide", "nominal_atomic_percent": {"O": 66.67, "Pb": 7.67, "Ta": 15.33, "Ti": 10.33}, "how_its_cells_were_made": "The learned potential PET-MAD-S 1.6 cooled 6 melts of about 102 atoms (starting temperature 4000 to 4400 K) at 89 to 97 K/ps, with its pressure corrected to DFT's, to 45% of their starting temperature, and then to 300 K in a few ps. VASP, in r²SCAN+rVV10 without spin, then relaxed each glass's atoms and volume at 0 K. Springs kept the hot anions from pairing. So fast a quench leaves more disorder than a real glass has, and the composition may really crystallise or unmix.", "cell": "Number 6 of 6. One cell's values scatter about the glass's.", "atoms_in_the_cell": {"O": 68, "Pb": 8, "Ta": 16, "Ti": 10}, "structure": {"method": "A learned potential's quench, last relaxed in r²SCAN+rVV10 by our DFT code.", "cubic_cell_side_angstrom": 11.482, "positions_angstrom": {"O": [[1.97, 3.93, 7.17], [0.86, 5.96, 5.35], [7.67, 5.36, 1.75], [8.06, 2.51, 2.43], [10.98, 6.19, 8.17], [5.64, 2.14, 0.44], [4.01, 4.39, 5.1], [6.9, 3.76, 9.57], [4.58, 5.44, 8.46], [0.78, 8.49, 6.84], [0.56, 7.93, 4.03], [1.96, 3.64, 4.01], [2.05, 10.5, 11.3], [6.73, 0.36, 4.92], [3.51, 1.92, 9.95], [2.04, 3.5, 11.44], [5.41, 5.48, 3.18], [8.85, 1.82, 9.22], [1.81, 0.67, 3.24], [2.67, 9.22, 4.97], [10.49, 1.62, 4.08], [11.46, 9.62, 9.5], [5.22, 10.88, 6.65], [3.69, 1.62, 6.13], [7.89, 4.68, 4.22], [4.45, 4.43, 10.73], [9.08, 4.54, 8.27], [5.1, 8.57, 8.25], [0.24, 8.46, 0.46], [8.92, 6.56, 6.21], [9.91, 4.09, 0.94], [10.05, 9.53, 2.89], [5.25, 8.89, 4.59], [4.9, 10.96, 10.43], [0.37, 10.74, 1.65], [10.57, 4.46, 3.63], [0.45, 2.76, 1.77], [9.55, 8.12, 8.59], [3.23, 10.96, 8.54], [10.13, 11.05, 5.99], [6.88, 10.71, 8.92], [7.3, 11.11, 1.65], [3.17, 6.9, 4.03], [6.91, 4.25, 6.77], [1.72, 7.38, 9.36], [11.29, 3.41, 9.85], [9.46, 10.07, 0.3], [5.87, 6.45, 5.79], [7.8, 9.6, 3.88], [2.1, 9.01, 2.26], [11.2, 0.65, 10.66], [6.07, 6.4, 11.29], [4.02, 10.51, 2.62], [7.72, 9.34, 6.61], [4.68, 7.7, 1.99], [3.25, 7.06, 6.76], [11.32, 1.29, 7.76], [1.0, 1.98, 5.56], [6.92, 6.47, 8.51], [7.45, 8.14, 1.63], [3.83, 3.72, 1.99], [6.38, 1.8, 7.61], [1.77, 5.58, 2.39], [5.9, 2.74, 4.9], [10.71, 6.93, 2.29], [0.53, 5.73, 11.34], [9.05, 2.29, 6.57], [3.18, 1.02, 0.84]], "Pb": [[6.08, 1.39, 2.68], [7.09, 0.64, 10.93], [9.76, 8.85, 5.15], [8.98, 10.4, 8.25], [2.21, 11.18, 6.51], [2.38, 4.83, 9.24], [2.16, 7.31, 0.14], [11.13, 4.47, 6.67]], "Ta": [[3.9, 2.84, 0.17], [11.25, 10.31, 11.3], [5.03, 6.91, 7.37], [2.36, 11.03, 1.74], [0.19, 7.96, 8.53], [0.7, 2.16, 3.48], [0.19, 3.98, 0.15], [8.8, 6.44, 7.97], [7.89, 3.03, 7.94], [3.47, 4.98, 3.35], [6.62, 10.0, 5.29], [6.31, 6.67, 1.6], [6.26, 4.63, 5.04], [3.79, 8.71, 3.37], [0.27, 5.96, 3.47], [8.85, 4.11, 2.53]], "Ti": [[2.61, 3.08, 5.79], [10.67, 1.76, 9.34], [3.26, 0.14, 10.27], [5.91, 5.18, 9.83], [5.19, 10.36, 8.53], [0.07, 8.72, 2.34], [5.58, 1.31, 6.11], [1.95, 7.62, 5.55], [8.35, 9.73, 1.96], [10.5, 1.27, 5.96]]}}, "density": {"method": "The volume that VASP's r²SCAN+rVV10 gave after the learned potential's quench.", "known_error": "It was 4% from the measured density (root mean square) in 45 oxide glasses and dense films.", "g_per_cm3": 6.71}, "thermal_conductivity": {"method": "Calculated by the harmonic theory of Allen and Feldman, in r²SCAN+rVV10 without spin, by our plane-wave PAW DFT code. That relaxed the cell's atoms again at its volume, to 0.003 eV/Å, and found its force constants by perturbation theory, at 500 eV and Γ. They were interpolated to 4×4×4 wavevectors, with the long-ranged forces of the Born charges. A mode's diffusivity sums its couplings to the others by the heat flux, and we gave that sum's delta function a Gaussian's standard deviation of 1 meV, which is four spacings of the lower half of the modes. The modes have Bose–Einstein statistics, and the structure is frozen at every temperature. Anharmonicity, the long free paths of sound waves, any electrons' heat and a film's interfaces are left out.", "known_error": "It usually reads low, and it failed its check on films. For about 55 bulk oxide glasses at room temperature, it gave a median 0.8 of the measured value, and 0.65 to 1.1 for eight in ten. About a quarter of those were measured as diffusivities, which we multiplied by our own heat capacities. For 19 oxide and nitride films the median was 0.8 too, but that range was 0.5 to 1.6, and it predicted the changes between one laboratory's films no better than assuming none. In–Zn and In–Ga–Zn oxides read 0.45 to 0.75, and no oxide of Hf or Zr could be checked. Other temperatures are nearly unchecked, and the cold values can be much lower still, as Si₃N₄'s was at 100 K.", "at_300_k_w_per_m_k": 0.605, "along_x_y_and_z_at_300_k_w_per_m_k": [0.645, 0.563, 0.607], "by_temperature_w_per_m_k": {"100 K": 0.318, "150 K": 0.429, "200 K": 0.508, "250 K": 0.564, "300 K": 0.605, "400 K": 0.657, "500 K": 0.687, "600 K": 0.705}}, "dielectric_response": {"method": "Perturbation theory in r²SCAN+rVV10 by our DFT code, on a shifted 2×2×2 mesh, with the ions' part from the harmonic modes at Γ. One soft mode can dominate that part in a cell.", "known_error": "These weren't themselves checked against measurements. In 356 oxide cells both constants were a median 2% above those of a method in VASP, whose static constant erred by about 25% against measured oxides. That one was 1.6 to 1.8 times too high for five of nine films with much La or Zr, and only 0.4 to 0.6 of the four highest measured constants, those of Nb₂O₅, SrTa₂O₆, LaLuO₃ and a bismuth borate.", "electronic_dielectric_constant": 4.5, "static_dielectric_constant": 19.8, "mean_born_charges_e": {"O": -2.54, "Pb": 3.32, "Ta": 6.12, "Ti": 4.83}}, "run_times": ["r²SCAN+rVV10 relaxation, perturbation theory with a field and Allen–Feldman sums in our DFT code (102 atoms): 611 s on 16 vCPUs (AMD EPYC)."]}